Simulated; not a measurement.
{"material": "Pt₂Ge on ZnO(000-1)", "family": "contacts to zinc oxide and gallium oxide", "design": {"semiconductor": "ZnO", "face": "(000-1)", "contact": "Pt2Ge"}, "name": "Pt₂Ge on ZnO(000-1)", "semiconductor": "ZnO", "semiconductor_face": "(000-1)", "contact": "Pt2Ge", "contact_structure": "Fe₂P type", "contact_space_group": "P-62m", "spin": "none, so any magnetic order is left out", "terminating_element": null, "segregated_element": null, "method": "Periodic cells of alternating semiconductor and contact, each with two interfaces and its own orientation of the contact, which takes the strain. The learned potential PET-MAD chose each cell's endings and arrangement. Our DFT code then relaxed all but the semiconductor's middle in r²SCAN (PAW, 480 eV). A barrier joins r²SCAN's Fermi level to the bulk's HSE06 band edges through the electrostatic potential in that middle, with spin–orbit coupling in the valence edge. It is the named face's, and the interface energy is the mean of that face's and the opposite one's. The interface energy is against the bulk semiconductor and the strained contact, whose strain energy is the learned potential's, at the chemical potentials given, which are in the middle of any range that is left free, and against the pure element for any added atoms. That with no reservoir has each cell at the potentials that favour it least, of those that the two crystals allow. A relaxation has settled once its forces are under 0.12 eV/Å and the next step promises under 0.03 eV, or once they are under 0.35 eV/Å and two steps have gained under 0.03 eV.", "check_against_measurements": {"summary": "This method failed its comparison with measurements on such contacts. Against published electron barriers of 28 contacts on ZnO and β-Ga₂O₃, it was 0.57 eV off (root mean square), and 0.28 eV too low on average. The difference between two contacts was 0.75 eV off, which is worse than the 0.25 eV of predicting none, as it makes barriers vary with the metal far more than measured ones do. Compounds and interface energies are unchecked. That comparison came before the search was made to favour stoichiometric faces, and a rerun of most of its cases was still worse than predicting none. The calculated gaps of ZnO and β-Ga₂O₃ are only 2.50 and 4.19 eV, against a measured 3.35 (as quoted in Allen's thesis, University of Canterbury, 2008) and 4.88 (as quoted by Mock et al., Physical Review B 96, 245205, 2017), so hole barriers are probably too low. So these values are this method's, and aren't known to be a real contact's.", "properties": {}}, "notes": ["on this polar face the barrier is rough, as the potential's slope in the semiconductor's middle is followed in a straight line to the face", "every interface is clean and at 0 K; the search lets the outer 3 to 4 Å of each crystal mix, which for a reactive metal can take up most or all of the contact, as that may be only 11 Å thick", "the search is short and can miss the lowest arrangement, and the barriers have no image lowering or band bending", "the k-mesh is shifted to leave out the zone's centre, so states at a band's very edge aren't sampled; a negative barrier means that the Fermi level lies in the band, and its size is rough", "VASP supplied the band edges' small steps from the k-mesh to the true extrema, and the spin–orbit shift", "in choosing the cells, any more or less O than a stoichiometric face has was priced at whichever end of the semiconductor's range of chemical potentials favours it least", "the search could add or remove outer atoms, so the element that meets the contact needn't be the one that usually ends this face"], "caution": "Some of these results are doubtful; see the notes after them.", "electron_barrier_eV": 0.3, "hole_barrier_eV": 2.2, "hse06_band_gap_eV": 2.5, "interface_energy_J_per_m2": 1.01, "interface_energy_with_no_reservoir_J_per_m2": 1.2, "values_are": "means over the cells", "cells_without_a_result": 0, "barrier_standard_error_eV": 0.35, "barrier_standard_error_is": "from these cells' scatter", "chemical_potentials_against_the_elements_eV": {"Zn": -1.64, "O": -1.64, "Pt": -0.27, "Ge": -0.54}, "cells": [{"contact_face": "(0001)", "contact_strains_percent": [-3.5, -3.5], "area_angstrom2": 36.3, "formula": "Ge11O36Pt18Zn36", "electron_barrier_eV": -0.05, "hole_barrier_eV": 2.55, "interface_energy_J_per_m2": 0.88, "rough_electron_barrier_at_the_opposite_face_eV": 0.48, "k_mesh": [6, 6, 1], "largest_force_eV_per_angstrom": 0.109, "relaxation_settled": true, "thickest_mixed_layer_angstrom": 0.0, "contact_atoms": 29, "contact_atoms_over_3.6_angstrom_from_the_semiconductors": 20, "structure_from_the_learned_potential": {"lattice_angstrom": [[6.478, 0.0, 0.0], [3.239, 5.61, 0.0], [-2.286, -0.791, 36.841]], "species": ["Pt", "Pt", "Ge", "Pt", "Ge", "Ge", "Pt", "Pt", "Zn", "Zn", "Zn", "Zn", "O", "O", "O", "O", "Zn", "Zn", "Zn", "Zn", "O", "O", "O", "O", "Zn", "Zn", "Zn", "Zn", "O", "O", "O", "O", "Zn", "Zn", "Zn", "Zn", "O", "O", "O", "O", "Zn", "Zn", "Zn", "Zn", "O", "O", "O", "O", "Zn", "Zn", "Zn", "Zn", "O", "O", "O", "O", "Zn", "Zn", "Zn", "Zn", "O", "O", "O", "O", "Zn", "Zn", "Zn", "Zn", "O", "O", "O", "O", "Zn", "Zn", "Zn", "Zn", "O", "O", "O", "O", "Pt", "Ge", "Ge", "Ge", "Pt", "Pt", "Pt", "Ge", "Pt", "Ge", "Pt", "Pt", "Pt", "Pt", "Pt", "Ge", "Ge", "Pt", "Ge", "Pt", "Pt"], "cartesian_positions_angstrom": [[3.702, 3.496, -15.029], [6.95, 2.403, -15.025], [1.868, 0.145, -15.0], [6.448, 0.138, -13.343], [4.943, 2.0, -13.303], [8.185, 3.88, -13.276], [5.777, 4.304, -13.104], [2.555, 1.583, -13.091], [3.184, 0.035, -10.914], [6.46, 0.022, -10.795], [1.668, 2.748, -10.712], [4.902, 2.875, -10.712], [4.819, 0.968, -10.172], [6.552, 3.762, -10.108], [3.256, 3.763, -10.122], [1.588, 0.912, -10.057], [4.843, 0.94, -8.174], [6.501, 3.758, -8.117], [1.615, 0.928, -8.091], [3.244, 3.755, -8.123], [4.87, 2.813, -7.538], [1.634, 2.81, -7.508], [6.454, 0.011, -7.513], [3.246, 0.01, -7.5], [-0.008, 0.005, -5.529], [1.624, 2.809, -5.523], [3.242, 0.005, -5.52], [4.861, 2.808, -5.546], [4.858, 0.947, -4.907], [6.477, 3.742, -4.911], [1.616, 0.937, -4.91], [3.246, 3.744, -4.912], [4.858, 0.935, -2.929], [6.478, 3.74, -2.929], [1.619, 0.935, -2.929], [3.239, 3.74, -2.929], [0.0, 0.0, -2.296], [1.619, 2.805, -2.296], [3.239, 0.0, -2.296], [4.858, 2.805, -2.296], [0.0, 0.0, -0.316], [1.619, 2.805, -0.316], [3.239, 0.0, -0.316], [4.858, 2.805, -0.316], [4.858, 0.935, 0.316], [6.478, 3.74, 0.316], [1.619, 0.935, 0.316], [3.239, 3.74, 0.316], [4.858, 0.935, 2.296], [6.478, 3.74, 2.296], [1.619, 0.935, 2.296], [3.239, 3.74, 2.296], [0.0, 0.0, 2.929], [1.619, 2.805, 2.929], [3.239, 0.0, 2.929], [4.858, 2.805, 2.929], [-0.002, -0.003, 4.9], [1.623, 2.802, 4.895], [3.241, -0.002, 4.894], [4.845, 2.794, 4.905], [4.856, 0.925, 5.551], [6.476, 3.735, 5.517], [1.623, 0.933, 5.538], [3.231, 3.741, 5.551], [6.465, 3.729, 7.472], [1.628, 0.924, 7.5], [4.866, 0.905, 7.527], [3.227, 3.762, 7.527], [4.853, 2.8, 8.094], [0.028, 0.015, 8.178], [8.074, 2.797, 8.162], [6.466, 5.578, 8.177], [4.785, 2.704, 10.042], [8.074, 2.83, 10.104], [6.556, 5.562, 10.132], [0.012, 0.064, 10.183], [3.223, 3.778, 10.562], [4.866, 0.912, 10.669], [6.424, 3.675, 10.883], [1.708, 0.968, 10.917], [3.555, 3.274, 12.648], [5.932, 3.374, 12.692], [2.281, 1.272, 12.702], [9.03, 5.051, 14.024], [5.068, 5.149, 14.21], [7.659, 2.927, 14.209], [4.614, 1.492, 14.317], [2.624, 1.259, 16.301], [7.368, 4.974, 16.155], [5.809, 3.1, 16.29], [3.425, 3.539, 15.951], [6.714, 0.85, 16.169], [4.574, 1.53, 18.061], [7.804, 2.818, 18.067], [5.176, 4.957, 18.068], [9.125, 4.948, 18.029], [2.686, 1.232, 19.966], [7.436, 4.97, 20.039], [5.929, 3.09, 19.981], [3.546, 3.501, 19.947], [6.787, 0.814, 19.938]]}, "structure_relaxed_in_r2scan": {"lattice_angstrom": [[6.478, 0.0, 0.0], [3.239, 5.61, 0.0], [-2.366, -0.73, 36.829]], "species": ["Pt", "Pt", "Ge", "Pt", "Ge", "Ge", "Pt", "Pt", "Zn", "Zn", "Zn", "Zn", "O", "O", "O", "O", "Zn", "Zn", "Zn", "Zn", "O", "O", "O", "O", "Zn", "Zn", "Zn", "Zn", "O", "O", "O", "O", "Zn", "Zn", "Zn", "Zn", "O", "O", "O", "O", "Zn", "Zn", "Zn", "Zn", "O", "O", "O", "O", "Zn", "Zn", "Zn", "Zn", "O", "O", "O", "O", "Zn", "Zn", "Zn", "Zn", "O", "O", "O", "O", "Zn", "Zn", "Zn", "Zn", "O", "O", "O", "O", "Zn", "Zn", "Zn", "Zn", "O", "O", "O", "O", "Pt", "Ge", "Ge", "Ge", "Pt", "Pt", "Pt", "Ge", "Pt", "Ge", "Pt", "Pt", "Pt", "Pt", "Pt", "Ge", "Ge", "Pt", "Ge", "Pt", "Pt"], "cartesian_positions_angstrom": [[3.731, 3.421, -15.041], [7.004, 2.448, -14.982], [1.907, 0.175, -15.054], [6.499, 0.13, -13.353], [4.935, 1.952, -13.302], [8.21, 3.92, -13.158], [5.782, 4.3, -13.187], [2.528, 1.575, -13.107], [3.156, 0.024, -10.944], [6.436, 0.02, -10.798], [1.692, 2.72, -10.76], [4.897, 2.867, -10.692], [4.789, 0.957, -10.172], [6.556, 3.752, -10.139], [3.261, 3.763, -10.11], [1.568, 0.901, -10.053], [4.83, 0.936, -8.183], [6.499, 3.758, -8.151], [1.603, 0.928, -8.099], [3.238, 3.756, -8.126], [4.87, 2.812, -7.541], [1.625, 2.812, -7.507], [6.44, 0.012, -7.505], [3.236, 0.004, -7.502], [-0.01, 0.007, -5.529], [1.623, 2.811, -5.528], [3.241, 0.004, -5.527], [4.864, 2.809, -5.554], [4.854, 0.948, -4.903], [6.477, 3.742, -4.907], [1.616, 0.938, -4.907], [3.246, 3.743, -4.909], [4.858, 0.935, -2.929], [6.478, 3.74, -2.929], [1.619, 0.935, -2.929], [3.239, 3.74, -2.929], [0.0, 0.0, -2.296], [1.619, 2.805, -2.296], [3.239, 0.0, -2.296], [4.858, 2.805, -2.296], [0.0, 0.0, -0.316], [1.619, 2.805, -0.316], [3.239, 0.0, -0.316], [4.858, 2.805, -0.316], [4.858, 0.935, 0.316], [6.478, 3.74, 0.316], [1.619, 0.935, 0.316], [3.239, 3.74, 0.316], [4.858, 0.935, 2.296], [6.478, 3.74, 2.296], [1.619, 0.935, 2.296], [3.239, 3.74, 2.296], [0.0, 0.0, 2.929], [1.619, 2.805, 2.929], [3.239, 0.0, 2.929], [4.858, 2.805, 2.929], [0.008, -0.004, 4.903], [1.632, 2.801, 4.895], [3.253, -0.004, 4.895], [4.853, 2.79, 4.909], [4.866, 0.92, 5.557], [6.484, 3.731, 5.514], [1.634, 0.931, 5.533], [3.239, 3.738, 5.55], [6.478, 3.719, 7.469], [1.649, 0.92, 7.496], [4.882, 0.889, 7.54], [3.234, 3.755, 7.528], [4.864, 2.79, 8.076], [0.054, 0.006, 8.168], [8.084, 2.788, 8.166], [6.477, 5.563, 8.176], [4.794, 2.7, 10.025], [8.087, 2.824, 10.115], [6.579, 5.542, 10.14], [0.06, 0.057, 10.184], [3.242, 3.772, 10.554], [4.9, 0.897, 10.607], [6.424, 3.652, 10.885], [1.756, 0.963, 10.919], [3.537, 3.318, 12.695], [5.91, 3.379, 12.691], [2.32, 1.287, 12.708], [9.024, 5.039, 14.038], [5.101, 5.174, 14.208], [7.618, 2.885, 14.208], [4.664, 1.478, 14.244], [2.586, 1.246, 16.368], [7.352, 4.979, 16.099], [5.82, 3.095, 16.333], [3.446, 3.481, 15.923], [6.701, 0.827, 16.155], [4.518, 1.534, 18.03], [7.734, 2.867, 18.052], [5.148, 4.959, 18.079], [9.092, 4.946, 17.992], [2.631, 1.234, 20.012], [7.408, 5.018, 19.999], [5.872, 3.17, 20.094], [3.478, 3.51, 19.926], [6.721, 0.882, 19.848]]}}, {"contact_face": "(10-10)", "contact_strains_percent": [4.8, -3.5], "area_angstrom2": 72.7, "formula": "Ge27O72Pt49Zn72", "electron_barrier_eV": 0.65, "hole_barrier_eV": 1.85, "interface_energy_J_per_m2": 1.14, "rough_electron_barrier_at_the_opposite_face_eV": 0.41, "k_mesh": [4, 2, 1], "largest_force_eV_per_angstrom": 0.061, "relaxation_settled": true, "thickest_mixed_layer_angstrom": 0.0, "contact_atoms": 76, "contact_atoms_over_3.6_angstrom_from_the_semiconductors": 55, "structure_from_the_learned_potential": {"lattice_angstrom": [[6.478, 0.0, 0.0], [0.0, 11.219, 0.0], [2.263, 0.029, 40.986]], "species": ["Ge", "Ge", "Pt", "Ge", "Pt", "Pt", "Pt", "Pt", "Pt", "Ge", "Ge", "Ge", "Pt", "Pt", "Pt", "Pt", "Pt", "Zn", "Zn", "Zn", "Zn", "Zn", "Zn", "Zn", "Zn", "O", "O", "O", "O", "O", "O", "O", "O", "Zn", "Zn", "Zn", "Zn", "Zn", "Zn", "Zn", "Zn", "O", "O", "O", "O", "O", "O", "O", "O", "Zn", "Zn", "Zn", "Zn", "Zn", "Zn", "Zn", "Zn", "O", "O", "O", "O", "O", "O", "O", "O", "Zn", "Zn", "Zn", "Zn", "Zn", "Zn", "Zn", "Zn", "O", "O", "O", "O", "O", "O", "O", "O", "Zn", "Zn", "Zn", "Zn", "Zn", "Zn", "Zn", "Zn", "O", "O", "O", "O", "O", "O", "O", "O", "Zn", "Zn", "Zn", "Zn", "Zn", "Zn", "Zn", "Zn", "O", "O", "O", "O", "O", "O", "O", "O", "Zn", "Zn", "Zn", "Zn", "Zn", "Zn", "Zn", "Zn", "O", "O", "O", "O", "O", "O", "O", "O", "Zn", "Zn", "Zn", "Zn", "Zn", "Zn", "Zn", "Zn", "O", "O", "O", "O", "O", "O", "O", "O", "Zn", "Zn", "Zn", "Zn", "Zn", "Zn", "Zn", "Zn", "O", "O", "O", "O", "O", "O", "O", "O", "Pt", "Ge", "Ge", "Ge", "Pt", "Pt", "Pt", "Pt", "Ge", "Pt", "Ge", "Ge", "Pt", "Pt", "Pt", "Pt", "Pt", "Ge", "Ge", "Ge", "Pt", "Pt", "Pt", "Pt", "Pt", "Pt", "Pt", "Pt", "Pt", "Ge", "Ge", "Ge", "Pt", "Pt", "Pt", "Ge", "Ge", "Ge", "Pt", "Pt", "Pt", "Pt", "Pt", "Pt", "Ge", "Ge", "Ge", "Pt", "Pt", "Pt", "Pt", "Pt", "Pt", "Pt", "Pt", "Pt", "Ge", "Ge", "Ge"], "cartesian_positions_angstrom": [[2.167, 3.756, -15.095], [2.151, 7.566, -15.078], [4.535, 0.049, -15.364], [2.074, 11.278, -15.1], [4.751, 7.581, -15.264], [4.783, 3.75, -15.254], [0.214, 11.26, -13.457], [0.507, 3.055, -13.374], [0.48, 8.262, -13.37], [5.217, 5.685, -13.563], [4.914, 9.512, -13.495], [4.952, 1.805, -13.509], [2.67, 1.466, -13.009], [2.614, 9.901, -13.0], [1.049, 5.661, -13.099], [3.346, 4.168, -12.922], [3.345, 7.203, -12.882], [1.614, 2.828, -10.91], [1.667, 8.405, -10.912], [3.215, 0.021, -10.795], [0.051, 11.227, -10.836], [3.19, 5.647, -10.737], [0.05, 5.631, -10.711], [4.842, 8.398, -10.698], [4.805, 2.829, -10.711], [0.015, 9.343, -10.192], [4.877, 0.936, -10.187], [1.606, 0.979, -10.106], [-0.017, 3.734, -10.158], [3.202, 3.761, -10.066], [4.881, 6.53, -10.107], [3.253, 9.372, -10.077], [1.617, 6.609, -10.035], [1.618, 0.951, -8.135], [0.017, 9.356, -8.182], [4.864, 0.927, -8.172], [0.006, 3.736, -8.148], [1.621, 6.574, -8.069], [3.235, 9.364, -8.101], [3.223, 3.746, -8.079], [4.864, 6.544, -8.102], [4.861, 2.797, -7.539], [4.876, 8.426, -7.531], [-0.002, -0.001, -7.538], [0.002, 5.599, -7.509], [3.245, 0.024, -7.519], [3.245, 5.621, -7.492], [1.606, 2.811, -7.496], [1.614, 8.447, -7.488], [-0.001, 5.607, -5.523], [1.616, 8.429, -5.509], [-0.003, 0.001, -5.55], [1.614, 2.803, -5.514], [3.242, 5.614, -5.508], [4.865, 8.424, -5.539], [3.242, 0.009, -5.534], [4.86, 2.801, -5.544], [4.863, 6.555, -4.911], [6.474, 9.361, -4.907], [4.862, 0.939, -4.914], [6.471, 3.741, -4.908], [1.617, 6.55, -4.91], [3.245, 9.358, -4.913], [1.616, 0.931, -4.913], [3.242, 3.738, -4.913], [4.858, 6.545, -2.929], [6.478, 9.35, -2.929], [4.858, 0.935, -2.929], [6.478, 3.74, -2.929], [1.619, 6.545, -2.929], [3.239, 9.35, -2.929], [1.619, 0.935, -2.929], [3.239, 3.74, -2.929], [0.0, 5.61, -2.296], [1.619, 8.415, -2.296], [0.0, 0.0, -2.296], [1.619, 2.805, -2.296], [3.239, 5.61, -2.296], [4.858, 8.415, -2.296], [3.239, 0.0, -2.296], [4.858, 2.805, -2.296], [0.0, 5.61, -0.316], [1.619, 8.415, -0.316], [0.0, 0.0, -0.316], [1.619, 2.805, -0.316], [3.239, 5.61, -0.316], [4.858, 8.415, -0.316], [3.239, 0.0, -0.316], [4.858, 2.805, -0.316], [4.858, 6.545, 0.316], [6.478, 9.35, 0.316], [4.858, 0.935, 0.316], [6.478, 3.74, 0.316], [1.619, 6.545, 0.316], [3.239, 9.35, 0.316], [1.619, 0.935, 0.316], [3.239, 3.74, 0.316], [4.858, 6.545, 2.296], [6.478, 9.35, 2.296], [4.858, 0.935, 2.296], [6.478, 3.74, 2.296], [1.619, 6.545, 2.296], [3.239, 9.35, 2.296], [1.619, 0.935, 2.296], [3.239, 3.74, 2.296], [0.0, 5.61, 2.929], [1.619, 8.415, 2.929], [0.0, 0.0, 2.929], [1.619, 2.805, 2.929], [3.239, 5.61, 2.929], [4.858, 8.415, 2.929], [3.239, 0.0, 2.929], [4.858, 2.805, 2.929], [-0.014, 5.614, 4.901], [1.626, 8.429, 4.91], [-0.012, -0.01, 4.907], [1.619, 2.795, 4.91], [3.239, 5.607, 4.896], [4.852, 8.428, 4.908], [3.243, -0.02, 4.911], [4.847, 2.774, 4.904], [4.847, 6.56, 5.531], [6.478, 9.344, 5.569], [4.854, 0.911, 5.566], [6.466, 3.738, 5.482], [1.616, 6.551, 5.505], [3.24, 9.342, 5.596], [1.617, 0.913, 5.518], [3.241, 3.743, 5.511], [1.614, 6.539, 7.461], [1.626, 0.88, 7.484], [4.831, 6.598, 7.499], [0.004, 9.334, 7.543], [3.264, 3.747, 7.488], [4.838, 0.902, 7.561], [6.429, 3.72, 7.449], [3.25, 9.35, 7.592], [1.609, 2.785, 7.974], [6.459, 5.618, 8.032], [4.848, 2.785, 8.103], [3.224, 5.631, 8.132], [1.612, 8.375, 8.188], [0.018, 11.196, 8.207], [3.21, 11.212, 8.222], [4.883, 8.426, 8.251], [1.547, 2.874, 9.897], [6.348, 5.533, 9.966], [1.727, 8.338, 10.134], [4.882, 2.714, 10.146], [6.421, 0.057, 10.166], [3.256, 5.619, 10.105], [3.278, 11.184, 10.253], [4.826, 8.438, 10.261], [6.459, 3.726, 10.558], [3.213, 3.701, 10.484], [4.844, 0.908, 10.752], [3.218, 9.334, 10.749], [4.855, 6.543, 10.72], [1.529, 6.447, 10.84], [1.579, 1.06, 10.874], [0.137, 9.37, 10.934], [2.762, 3.906, 12.547], [1.377, 1.771, 12.58], [1.134, 5.774, 12.574], [0.644, 9.441, 12.698], [5.103, 5.602, 12.787], [0.384, 3.613, 14.012], [0.297, 0.166, 14.045], [0.203, 7.531, 14.073], [4.213, 7.586, 14.025], [2.625, 9.393, 14.179], [4.375, 11.065, 14.152], [4.447, 3.827, 14.372], [2.936, 1.778, 14.482], [2.599, 5.763, 14.607], [5.826, 5.603, 16.081], [5.89, 9.469, 16.078], [5.614, 1.919, 15.988], [1.028, 3.675, 16.387], [1.181, 7.519, 16.319], [1.1, 0.168, 16.393], [3.475, 3.78, 16.621], [3.678, 7.59, 16.451], [3.544, -0.034, 16.534], [1.782, 5.673, 17.926], [1.797, 9.381, 17.914], [1.768, 1.91, 18.132], [5.999, 3.796, 18.388], [6.091, 7.542, 18.347], [6.037, 0.054, 18.376], [4.298, 5.715, 18.166], [4.329, 9.382, 18.184], [4.285, 1.891, 18.207], [3.272, 3.835, 19.682], [3.262, 7.554, 19.662], [3.276, -0.0, 19.679], [0.934, 3.9, 20.327], [0.929, 7.576, 20.341], [0.94, 0.141, 20.331], [5.356, 5.71, 20.576], [5.382, 9.421, 20.581], [5.362, 1.957, 20.58], [2.176, 5.72, 21.703], [2.121, 9.43, 21.686], [2.136, 1.973, 21.692], [4.219, 3.826, 21.961], [4.195, 7.597, 21.961], [4.174, 0.102, 21.971], [0.086, 3.864, 22.631], [0.062, 7.527, 22.64], [0.044, 0.084, 22.612], [5.109, 5.695, 24.416], [5.034, 9.421, 24.29], [5.048, 1.971, 24.276], [2.87, 3.844, 23.962], [2.861, 7.555, 23.974], [2.804, 0.084, 23.976], [1.19, 5.696, 24.093], [1.149, 9.424, 24.047], [1.158, 1.968, 24.048]]}, "structure_relaxed_in_r2scan": {"lattice_angstrom": [[6.478, 0.0, 0.0], [0.0, 11.219, 0.0], [2.225, -0.01, 40.969]], "species": ["Ge", "Ge", "Pt", "Ge", "Pt", "Pt", "Pt", "Pt", "Pt", "Ge", "Ge", "Ge", "Pt", "Pt", "Pt", "Pt", "Pt", "Zn", "Zn", "Zn", "Zn", "Zn", "Zn", "Zn", "Zn", "O", "O", "O", "O", "O", "O", "O", "O", "Zn", "Zn", "Zn", "Zn", "Zn", "Zn", "Zn", "Zn", "O", "O", "O", "O", "O", "O", "O", "O", "Zn", "Zn", "Zn", "Zn", "Zn", "Zn", "Zn", "Zn", "O", "O", "O", "O", "O", "O", "O", "O", "Zn", "Zn", "Zn", "Zn", "Zn", "Zn", "Zn", "Zn", "O", "O", "O", "O", "O", "O", "O", "O", "Zn", "Zn", "Zn", "Zn", "Zn", "Zn", "Zn", "Zn", "O", "O", "O", "O", "O", "O", "O", "O", "Zn", "Zn", "Zn", "Zn", "Zn", "Zn", "Zn", "Zn", "O", "O", "O", "O", "O", "O", "O", "O", "Zn", "Zn", "Zn", "Zn", "Zn", "Zn", "Zn", "Zn", "O", "O", "O", "O", "O", "O", "O", "O", "Zn", "Zn", "Zn", "Zn", "Zn", "Zn", "Zn", "Zn", "O", "O", "O", "O", "O", "O", "O", "O", "Zn", "Zn", "Zn", "Zn", "Zn", "Zn", "Zn", "Zn", "O", "O", "O", "O", "O", "O", "O", "O", "Pt", "Ge", "Ge", "Ge", "Pt", "Pt", "Pt", "Pt", "Ge", "Pt", "Ge", "Ge", "Pt", "Pt", "Pt", "Pt", "Pt", "Ge", "Ge", "Ge", "Pt", "Pt", "Pt", "Pt", "Pt", "Pt", "Pt", "Pt", "Pt", "Ge", "Ge", "Ge", "Pt", "Pt", "Pt", "Ge", "Ge", "Ge", "Pt", "Pt", "Pt", "Pt", "Pt", "Pt", "Ge", "Ge", "Ge", "Pt", "Pt", "Pt", "Pt", "Pt", "Pt", "Pt", "Pt", "Pt", "Ge", "Ge", "Ge"], "cartesian_positions_angstrom": [[2.197, 3.753, -15.11], [2.191, 7.642, -15.099], [4.572, 0.071, -15.416], [2.112, 11.304, -15.142], [4.806, 7.608, -15.242], [4.819, 3.762, -15.246], [0.276, 11.291, -13.423], [0.556, 3.072, -13.369], [0.518, 8.282, -13.368], [5.202, 5.693, -13.561], [4.972, 9.581, -13.51], [5.003, 1.803, -13.537], [2.709, 1.475, -13.024], [2.653, 9.905, -13.052], [1.044, 5.679, -13.099], [3.314, 4.187, -12.934], [3.315, 7.2, -12.901], [1.602, 2.795, -10.902], [1.662, 8.407, -10.913], [3.194, 0.009, -10.826], [0.019, 11.214, -10.829], [3.193, 5.649, -10.766], [0.058, 5.616, -10.706], [4.818, 8.379, -10.718], [4.765, 2.823, -10.717], [-0.005, 9.322, -10.198], [4.849, 0.926, -10.187], [1.586, 0.952, -10.103], [-0.038, 3.712, -10.175], [3.172, 3.76, -10.063], [4.89, 6.516, -10.104], [3.239, 9.365, -10.082], [1.616, 6.604, -10.03], [1.611, 0.94, -8.14], [0.007, 9.343, -8.198], [4.852, 0.92, -8.184], [-0.003, 3.725, -8.167], [1.62, 6.57, -8.074], [3.227, 9.358, -8.115], [3.213, 3.746, -8.087], [4.863, 6.537, -8.114], [4.852, 2.792, -7.542], [4.866, 8.418, -7.531], [-0.014, -0.012, -7.542], [0.001, 5.586, -7.513], [3.237, 0.016, -7.516], [3.243, 5.618, -7.486], [1.597, 2.804, -7.498], [1.606, 8.442, -7.487], [-0.002, 5.604, -5.529], [1.613, 8.429, -5.512], [-0.006, -0.001, -5.556], [1.61, 2.802, -5.519], [3.241, 5.614, -5.507], [4.862, 8.422, -5.544], [3.239, 0.008, -5.534], [4.858, 2.799, -5.551], [4.863, 6.554, -4.91], [6.47, 9.359, -4.905], [4.86, 0.937, -4.913], [6.467, 3.738, -4.908], [1.614, 6.549, -4.909], [3.244, 9.355, -4.911], [1.611, 0.929, -4.913], [3.239, 3.734, -4.914], [4.858, 6.545, -2.929], [6.478, 9.35, -2.929], [4.858, 0.935, -2.929], [6.478, 3.74, -2.929], [1.619, 6.545, -2.929], [3.239, 9.35, -2.929], [1.619, 0.935, -2.929], [3.239, 3.74, -2.929], [0.0, 5.61, -2.296], [1.619, 8.415, -2.296], [0.0, 0.0, -2.296], [1.619, 2.805, -2.296], [3.239, 5.61, -2.296], [4.858, 8.415, -2.296], [3.239, 0.0, -2.296], [4.858, 2.805, -2.296], [0.0, 5.61, -0.316], [1.619, 8.415, -0.316], [0.0, 0.0, -0.316], [1.619, 2.805, -0.316], [3.239, 5.61, -0.316], [4.858, 8.415, -0.316], [3.239, 0.0, -0.316], [4.858, 2.805, -0.316], [4.858, 6.545, 0.316], [6.478, 9.35, 0.316], [4.858, 0.935, 0.316], [6.478, 3.74, 0.316], [1.619, 6.545, 0.316], [3.239, 9.35, 0.316], [1.619, 0.935, 0.316], [3.239, 3.74, 0.316], [4.858, 6.545, 2.296], [6.478, 9.35, 2.296], [4.858, 0.935, 2.296], [6.478, 3.74, 2.296], [1.619, 6.545, 2.296], [3.239, 9.35, 2.296], [1.619, 0.935, 2.296], [3.239, 3.74, 2.296], [0.0, 5.61, 2.929], [1.619, 8.415, 2.929], [0.0, 0.0, 2.929], [1.619, 2.805, 2.929], [3.239, 5.61, 2.929], [4.858, 8.415, 2.929], [3.239, 0.0, 2.929], [4.858, 2.805, 2.929], [-0.024, 5.616, 4.901], [1.62, 8.434, 4.91], [-0.02, -0.009, 4.906], [1.609, 2.797, 4.91], [3.23, 5.612, 4.896], [4.845, 8.434, 4.909], [3.238, -0.021, 4.914], [4.838, 2.777, 4.906], [4.837, 6.565, 5.527], [6.47, 9.345, 5.568], [4.847, 0.912, 5.565], [6.456, 3.74, 5.48], [1.606, 6.555, 5.498], [3.233, 9.342, 5.604], [1.608, 0.912, 5.508], [3.23, 3.746, 5.503], [1.589, 6.551, 7.455], [1.603, 0.878, 7.477], [4.812, 6.602, 7.495], [-0.01, 9.338, 7.546], [3.239, 3.749, 7.481], [4.825, 0.902, 7.563], [6.408, 3.726, 7.449], [3.237, 9.345, 7.609], [1.587, 2.784, 7.962], [6.439, 5.623, 8.033], [4.822, 2.788, 8.088], [3.2, 5.637, 8.116], [1.592, 8.378, 8.198], [0.001, 11.196, 8.215], [3.19, 11.217, 8.202], [4.875, 8.422, 8.256], [1.518, 2.875, 9.882], [6.312, 5.547, 9.965], [1.69, 8.351, 10.154], [4.842, 2.735, 10.136], [6.392, 0.06, 10.182], [3.2, 5.629, 10.084], [3.249, 11.192, 10.235], [4.812, 8.427, 10.275], [6.427, 3.732, 10.531], [3.174, 3.718, 10.468], [4.809, 0.925, 10.724], [3.204, 9.34, 10.701], [4.799, 6.529, 10.741], [1.487, 6.459, 10.842], [1.559, 1.056, 10.865], [0.1, 9.372, 10.97], [2.714, 3.89, 12.56], [1.411, 1.754, 12.569], [1.115, 5.786, 12.565], [0.547, 9.478, 12.747], [5.084, 5.574, 12.778], [0.376, 3.611, 14.06], [0.227, 0.228, 14.056], [0.211, 7.54, 14.109], [4.234, 7.605, 14.04], [2.587, 9.368, 14.125], [4.307, 11.065, 14.101], [4.423, 3.786, 14.359], [2.89, 1.798, 14.501], [2.583, 5.806, 14.574], [5.852, 5.647, 16.128], [5.893, 9.466, 16.116], [5.649, 1.952, 16.05], [1.08, 3.706, 16.386], [1.22, 7.474, 16.339], [1.118, 0.189, 16.35], [3.501, 3.843, 16.633], [3.697, 7.574, 16.478], [3.545, 0.018, 16.534], [1.843, 5.716, 18.07], [1.835, 9.388, 17.88], [1.831, 1.921, 18.138], [6.079, 3.801, 18.389], [6.132, 7.577, 18.376], [6.098, 0.077, 18.366], [4.355, 5.714, 18.175], [4.36, 9.415, 18.148], [4.32, 1.918, 18.194], [3.345, 3.822, 19.712], [3.35, 7.588, 19.684], [3.348, 0.008, 19.677], [1.012, 3.836, 20.316], [1.019, 7.487, 20.314], [1.019, 0.148, 20.292], [5.412, 5.695, 20.54], [5.469, 9.422, 20.524], [5.428, 1.949, 20.545], [2.237, 5.691, 21.754], [2.148, 9.408, 21.697], [2.221, 1.955, 21.743], [4.243, 3.827, 21.984], [4.227, 7.617, 21.967], [4.21, 0.051, 21.958], [0.103, 3.864, 22.578], [0.083, 7.497, 22.576], [0.071, 0.083, 22.538], [5.09, 5.685, 24.403], [5.061, 9.393, 24.202], [5.064, 1.969, 24.207], [2.869, 3.831, 23.975], [2.872, 7.537, 23.974], [2.834, 0.06, 23.943], [1.176, 5.687, 24.113], [1.17, 9.407, 24.039], [1.178, 1.944, 24.052]]}}], "notes_on_the_results": {"notes": ["at electron barriers under 0.37 eV the Fermi level is inside r²SCAN's own conduction band, whose electrons may hold the barrier up", "the search could add or remove atoms at the chemical potentials given, as if from a reservoir, and the interface energy includes what that gained; had the two crystals been their only source, with pure elements left over, the same cells would give 1.20 J/m², or less if those elements reacted in turn"]}, "run_times": ["structure search with the learned potential PET-MAD, 2 runs (101 to 220 atoms): 375 to 806 s each on 16 vCPUs (Intel Xeon).", "r²SCAN relaxation in our DFT code, 2 runs (101 to 220 atoms): 142 to 492 s each on 16 vCPUs (AMD EPYC, Intel Xeon).", "r²SCAN single point in our DFT code (101 atoms): 519 s on 16 vCPUs (AMD EPYC).", "r²SCAN single point in our DFT code (220 atoms): 304 s on 16 vCPUs (Intel Xeon)."]}